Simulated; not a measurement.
{"formula": "Fe13Ge2", "space_group": "P-1", "property": "relaxed structure and formation energy", "method": {"name": "r²SCAN", "program": "dft", "known_error": "On magnetic metals in our tests, it missed measured formation enthalpies by 0.08 eV per atom and volumes by 2% on average. Its competing phases and elements may have used one too. Put on one zero, their energies agreed within 0.13 meV per atom in nine of ten, but about one magnetic run in fifty ended in another state."}, "notes": ["A learned potential took the relaxation's first steps, and DFT finished it. No distortion of lower symmetry was looked for, except any that an order of spins or orbitals brings, so the crystal may be unstable against one.", "The hull is built from a list of measured and predicted phases of these elements, in the same method. Most of those were relaxed by a learned potential and then loosely by DFT, which in a few left the potential's cell as it was.", "In our tests the cohesive energies of 22 transition metals missed by 0.4 eV per atom on average, and a compound carries its elements' errors in proportion.", "The states at the Fermi level are averaged over about 0.1 eV.", "A label such as Fe1 counts that element's sites, in the structure's order.", "The formation energy is relative to ferromagnetic bcc Fe and diamond Ge.", "Our list of phases has no other structure of this formula, so none was compared.", "r²SCAN puts the magnetic metals Cr, Fe and Co too low in energy beside many of their compounds, so one that has been made can seem unstable, most of all where that element is among its competing phases. In our tests, the formation energies of CoSb, Co₂P, Zr₂Co, HfCo₂, FeGe, FeSi and Cr₃Si lay about 0.1 to 0.2 eV per atom above measured ones, but those of Pt's alloys with Cr or Fe (CrPt₃, FePt, FePt₃ and Fe₃Pt) lay about as far below.", "r²SCAN can give a metal moments that are too large, or that the real one lacks, and can choose the wrong order."], "structure": {"cell": {"a": 4.716, "b": 6.432, "c": 6.52, "alpha": 66.79, "beta": 81.51, "gamma": 82.41}, "sites": [["Fe", "1a", 0, 0, 0], ["Fe", "2i", 0.1336, 0.8041, 0.4659], ["Fe", "2i", 0.1978, 0.2038, 0.1991], ["Fe", "2i", 0.277, 0.606, 0.9281], ["Fe", "2i", 0.3349, 0.0043, 0.6662], ["Fe", "2i", 0.4066, 0.3996, 0.3988], ["Fe", "2i", 0.4562, 0.8035, 0.131], ["Ge", "2i", 0.0718, 0.3973, 0.7441]], "relaxed_in": "r²SCAN", "before_relaxation": {"source": "a calculated one from the Alexandria database", "space_group": "P-1", "cell": {"a": 4.728, "b": 6.398, "c": 6.45, "alpha": 66.89, "beta": 81.75, "gamma": 82.23}, "sites": [["Fe", "1a", 0, 0, 0], ["Fe", "2i", 0.1349, 0.8037, 0.4654], ["Fe", "2i", 0.1982, 0.2018, 0.2006], ["Fe", "2i", 0.2759, 0.6056, 0.9281], ["Fe", "2i", 0.3332, 0.0028, 0.6649], ["Fe", "2i", 0.405, 0.3985, 0.3986], ["Fe", "2i", 0.4576, 0.8039, 0.1303], ["Ge", "2i", 0.0709, 0.3973, 0.7441]]}}, "values": {"formation_energy_eV_per_atom": -0.045, "energy_above_hull_meV_per_atom": 11, "cohesive_energy_eV_per_atom": 4.61, "band_gap_eV": 0.0, "states_at_fermi_level_per_eV_per_atom": 0.51, "unenhanced_sommerfeld_coefficient_mJ_per_K2_per_mol_of_atoms": 1.19, "density_g_per_cm3": 8.07, "volume_Å3_per_atom": 11.95, "magnetic_order": "ferromagnetic", "kind_of_order_is_decided_in_this_method": true, "net_moment_μB_per_formula_unit": 33.44, "dimensions_of_bonding": 3, "is_polar": false, "nearest_neighbours_Å": {"Fe–Fe": 2.42, "Fe–Ge": 2.48}, "neighbours": {"Fe1 and Fe2": "12 Fe (6 at 2.44 to 2.51 and 6 at 2.81 to 2.92 Å) and 2 Ge at 2.48 to 2.57 Å", "Fe3": "12 Fe at 2.48 to 2.94 Å and 2 Ge at 2.84 and 2.85 Å", "Fe4": "12 Fe at 2.42 to 2.96 Å and 2 Ge at 2.48 and 2.49 Å", "Fe5": "13 Fe at 2.48 to 2.94 Å and 1 Ge at 2.86 Å", "Fe6": "11 Fe (6 at 2.42 to 2.51 and 5 at 2.88 to 2.96 Å) and 3 Ge (1 at 2.55, 1 at 2.56 and 1 at 2.80 Å)", "Fe7": "12 Fe (7 at 2.44 to 2.51 and 5 at 2.87 to 2.96 Å) and 2 Ge at 2.50 and 2.82 Å", "Ge": "13 Fe at 2.48 to 2.86 Å"}, "shortest_distances_of_other_pairs_Å": {"Ge–Ge": 3.07}, "lowest_mixture_of_other_formulas": [{"formula": "Fe9Ge", "space_group": "C2/m", "share_of_atoms": 0.778, "formation_energy_eV_per_atom": -0.05, "structure_is_by_analogy": true}, {"formula": "Fe3Ge", "space_group": "Pm-3m", "share_of_atoms": 0.222, "formation_energy_eV_per_atom": -0.075, "structure_is_from": "the Materials Project"}], "energy_above_that_mixture_meV_per_atom": 11}, "notes_on_the_results": {"notes": ["The relaxed crystal is itself among the listed phases, one from Alexandria."]}, "run_times": {"relaxation_and_ground_state": ["The learned potential PET-OMat, first guess at the structure, which DFT may not use (15 atoms): 12 s on 4 vCPUs (AMD EPYC).", "r²SCAN single point, 9 runs (spin-polarised): from 29 s (15 atoms, 60 k-points) to 3.0 min (30 atoms, 144 k-points, light settings) on 4 vCPUs, summing to 14 min.", "r²SCAN single point, 39 runs: from 8 s (15 atoms, 252 k-points, light settings) to 3.4 min (30 atoms, 288 k-points, spin-polarised) on 16 vCPUs, summing to 32 min.", "r²SCAN single point, 6 runs (spin-polarised, light settings): from 3 s (15 atoms, 252 k-points) to 4 s (30 atoms, 144 k-points) on one H100 GPU, summing to 20 s.", "r²SCAN relaxation, 3 runs (spin-polarised): from 38 s (15 atoms, 240 k-points, 6 steps) to 4.8 min (30 atoms, 120 k-points, 10 steps) on 16 vCPUs, summing to 6.8 min.", "r²SCAN single point with band energies (15 atoms, 528 k-points, bands at 282 k-points, spin-polarised): 6 s on one H100 GPU.", "r²SCAN single point with band energies (15 atoms, 528 k-points, bands at 282 k-points, spin-polarised): 58 s on 16 vCPUs (AMD EPYC).", "Together these used 12 vCPU-hours and 26 s of an H100."]}}